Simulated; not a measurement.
{"formula": "Sc6GaTe3S2", "space_group": "C2/m", "property": "orbital make-up of the electronic states", "method": {"name": "r²SCAN, with Löwdin's projections of the states", "program": "our DFT code", "known_error": "In our tests on 61 crystals, our DFT code and VASP agreed within 0.05 eV on a centre and 1 point on a share nine times in ten, but another choice of orbitals often changes a share by 10 to 60% of itself, and typically moves a centre by 0.1 eV, or by 0.3 for an early metal's d and 0.7 for a metal's p."}, "notes": ["Our DFT code projects the states on free atoms' orbitals, made orthogonal by Löwdin's method, and our own script averages over energy, so counts and shares are approximate.", "A shell's centre is the mean energy of the middle 80% of its filled states, over all its element's atoms, and its marks are the means around their 10% and 90% points. Its count includes its share of the bonds, so a formally empty shell has one too.", "Energies are from the Fermi level, and states are counted down to −17 eV. A shell may have gaps between its marks, so its centre is a mean and needn't be a level. Weight in a distant band can pull a mark far out, and the centre too.", "Densities of states are of both spins, and are converged to about 5%, except beside narrow peaks and in dips. Those at the Fermi level are averaged over about 0.1 eV, so beside a steep edge they take in its tail.", "The rest of the states lies in shells that aren't named, such as most elements' outer s, or in no orbital, as between the atoms. Most metals' empty p shells aren't projected on, so their neighbours' counts and shares take in part of that weight.", "The d shell of Sc is wide enough to take in part of the neighbours' states, so its weight in the filled states and at the Fermi level can be too high.", "These states are calculated without spin–orbit coupling, which would split Te 5p."], "values": {"filled_shells": {"Sc 3d": {"electrons_per_atom": 1.9, "centre_eV": -2.75, "lower_mark_eV": -7.5, "upper_mark_eV": -0.3}, "Ga 4s": {"electrons_per_atom": 1.3, "centre_eV": -6.55, "lower_mark_eV": -7.2, "upper_mark_eV": -4.7}, "Ga 4p": {"electrons_per_atom": 2.8, "centre_eV": -1.68, "lower_mark_eV": -4.9, "upper_mark_eV": -0.9}, "Te 5s": {"electrons_per_atom": 1.7, "centre_eV": -12.43, "lower_mark_eV": -13.0, "upper_mark_eV": -11.3}, "Te 5p": {"electrons_per_atom": 4.7, "centre_eV": -4.02, "lower_mark_eV": -5.8, "upper_mark_eV": -2.4}, "S 3p": {"electrons_per_atom": 4.8, "centre_eV": -5.43, "lower_mark_eV": -6.3, "upper_mark_eV": -4.1}}, "states_at_the_fermi_level_per_eV_per_atom": 0.48, "mean_states_per_eV_per_atom_in_ranges_from_the_fermi_level": {"−1.5 to 0 eV": 0.39, "−0.3 to 0 eV": 0.41, "0 to 0.3 eV": 0.54, "0 to 1.5 eV": 0.9}, "shares_at_the_fermi_level_percent": {"Sc 3d": 84, "Te 5p": 4, "Ga 4p": 3, "S 3p": 1, "the rest": 6}, "states_at_the_fermi_level_per_eV_per_atom_of_its_element": {"Sc 3d": 0.81, "Ga 4s": 0.006, "Ga 4p": 0.17, "Te 5s": 0.005, "Te 5p": 0.085, "S 3p": 0.039}}, "structure": {"cell": {"a": 6.794, "b": 11.751, "c": 7.005, "beta": 108.82}, "sites": [["Sc", "4i", 0.2642, 0, 0.7911], ["Sc", "8j", 0.2366, 0.1668, 0.2107], ["Ga", "2a", 0, 0, 0], ["Te", "2d", 0, 0.5, 0.5], ["Te", "4h", 0, 0.1661, 0.5], ["S", "4g", 0, 0.3333, 0]], "relaxed_in": "r²SCAN", "starting_structure": "a calculated one from the Alexandria database"}, "ground_state": {"method": "r²SCAN", "program": "our DFT code", "energy_above_hull_meV_per_atom": 44, "magnetic_order": "none"}, "notes_on_the_results": {"notes": ["Within 1.5 eV of the Fermi level the density of states, per eV and atom and averaged over about 0.1 eV, is highest (2.02) at the upper end of that range. Within 1.5 eV of the Fermi level it is lowest (0.21) at −0.70 eV."]}, "run_times": {"this_property": ["Our DFT code, r²SCAN single point with density of states (12 atoms, 294 k-points, 1,440-point k-mesh for the density of states): 68 s on 16 vCPUs (AMD EPYC)."]}}